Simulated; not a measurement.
{"formula": "KSbF6", "space_group": "P4_2/mcm", "property": "Bader charges", "method": {"name": "r²SCAN, with Bader's analysis of the density", "program": "our DFT code", "known_error": "In our tests on over 100 crystals, our DFT code's and VASP's mean charges of an element differed by 0.01 e in the median, and by about 0.3 e at most, in perchlorates, where our DFT code's match a calculation with all the electrons."}, "notes": ["A Bader charge is not an oxidation state: in a salt it's usually smaller, and in an alloy it also counts how the atoms share the space.", "Our own script averages the atoms' charges, and gives any maximum of the density on a bond between two like atoms of a non-metal or metalloid to those atoms.", "The values leave out spin–orbit coupling.", "The remaining notes are on the crystal's structure and ground state.", "The gap of a halide in r²SCAN is typically 25 to 35% too narrow, by our tests."], "values": {"mean_charges_e": {"K": 0.94, "Sb": 3.41, "F": -0.73}, "mean_basin_volumes_Å3": {"K": 20.5, "Sb": 8.1, "F": 16.9}}, "structure": {"cell": {"a": 5.231, "c": 9.71}, "sites": [["K", "2b", 0, 0, 0.25], ["Sb", "2c", 0.5, 0.5, 0], ["F", "4i", 0.243, 0.243, 0], ["F", "8o", 0.3181, 0.3181, 0.3632]], "relaxed_in": "r²SCAN", "starting_structure": "a calculated one from the Materials Project"}, "ground_state": {"method": "r²SCAN", "program": "our DFT code", "energy_above_hull_meV_per_atom": 0, "magnetic_order": "none"}, "notes_on_the_results": {"notes": ["The basins leave out 2% of the cell, where the density is under 0.001 electrons per bohr³."]}, "run_times": {"this_property": ["Our DFT code, r²SCAN single point with Bader charges (16 atoms, 150 k-points): 16 s on 4 vCPUs (AMD EPYC)."]}}